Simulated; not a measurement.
{"formula": "K3Nb2AsSe11", "space_group": "Cc", "property": "the paramagnet's gap, local moments and mass enhancement, from its d electrons' repulsion", "method": {"name": "DFT+DMFT, starting from the crystal as relaxed in r²SCAN+rVV10", "program": "w2dynamics 1.1.5; Quantum ESPRESSO 7.5; TRIQS 4.0.2", "settings": {"double_counting": "fixed", "kelvin": 600, "anion_u": true}, "run_in": "r²SCAN+DMFT at 600 K with a fixed double counting", "by_quantity": ["band gap: r²SCAN+DMFT at 600 K with a fixed double counting, paramagnetic"], "in_general": "Dynamical mean-field theory solves open d shells' density–density repulsion by quantum Monte Carlo, without magnetic order, spin–orbit coupling or correlations between atoms. It starts from DFT, with a fixed U lowering anions' p levels. U is from linear response (±0.5 eV), and J 70% of the atom's. Gaps are mostly within 1 eV of measurement (Fe₂O₃'s is nearly doubled), γ within about threefold. Some Mott insulators stay metallic. Its bands are r²SCAN's, or PBEsol's if that loop fails, lets a d count run away or loses a high spin. In our tests its gaps on r²SCAN's and PBEsol's bands differed by up to about 0.8 eV, either way. On r²SCAN's its γ was lower in 9 of 10 metals, typically by 15%, and so further below measurement in 8. On r²SCAN's bands over a third of the high-spin oxides of Mn, Fe and Co didn't settle, and so got no values. On PBEsol's, the fluoride MnF₂'s gap is 2 to 4 eV too narrow. Quantum ESPRESSO gives the bands and U. TRIQS gives the orbitals and lattice sums, and w2dynamics the Monte Carlo, which TRIQS repeats. Our own scripts run the loop, fit the self-energy, and derive gaps, masses and γ.", "caveats": ["A broad band may give none, though it holds many states. The gap is found from a self-energy that is continued from imaginary frequencies, so gaps that differ by under about 0.4 eV may differ only by noise.", "Hund's coupling, the double counting and the use of a U on anions were chosen here to suit measured gaps, masses and heat capacities, perhaps including this crystal's."]}, "values": {"paramagnet's_state_by_DMFT_(insulator_semimetal_bad_metal_damped_metal_or_Fermi_liquid)": "insulator", "paramagnet's_gap_by_DMFT_in_eV": 1.8, "magnetic_ions'_share_of_the_states_at_the_poorer_edge_of_the_gap_by_DMFT_taken_as_0_if_there_is_no_gap_or_a_wide_band_sets_it_in_%": 0, "mass_enhancement_by_DMFT": null, "electronic_heat_capacity_coefficient_γ_by_DMFT_per_formula_unit_in_mJ/(mol_K²)": null, "paramagnet's_largest_lasting_local_moment_along_one_axis_by_DMFT_in_μB": 0, "largest_instantaneous_local_moment_along_one_axis_by_DMFT_in_μB": 1.64}, "structure": {"cell": {"a": 14.928, "b": 12.868, "c": 9.944, "beta": 100.68}, "sites": [["K", "4a", 0, 0.0687, 0], ["K", "4a", 0.1174, 0.4192, 0.7527], ["K", "4a", 0.2453, 0.0758, 0.6643], ["Nb", "4a", 0.1996, 0.2265, 0.2715], ["Nb", "4a", 0.3851, 0.2927, 0.0865], ["As", "4a", 0.4619, 0.1501, 0.8164], ["Se", "4a", 0.0391, 0.1704, 0.6717], ["Se", "4a", 0.0881, 0.3115, 0.0707], ["Se", "4a", 0.1184, 0.3494, 0.4265], ["Se", "4a", 0.127, 0.0751, 0.3305], ["Se", "4a", 0.2031, 0.2017, 0.0107], ["Se", "4a", 0.2995, 0.4658, 0.0251], ["Se", "4a", 0.3088, 0.4064, 0.2503], ["Se", "4a", 0.3334, 0.2465, 0.4824], ["Se", "4a", 0.3695, 0.1548, 0.293], ["Se", "4a", 0.393, 0.3168, 0.8251], ["Se", "4a", 0.3957, 0.0916, 0.0096]], "relaxed_in": "r²SCAN+rVV10", "starting_structure": "a measured one from the Crystallography Open Database"}, "notes_on_the_results": {"notes": ["DFT+DMFT of the paramagnet at 600 K, by w2dynamics and TRIQS on Quantum ESPRESSO's r²SCAN bands without spin (with a GGA's pseudopotentials). A fixed U, from linear response in other compounds, acts on the p shells: 2 eV on As and 3 eV on Se. The d shells have U from linear response in PBEsol and J at 70% of the free atom's: 2.9 and 0.48 eV for Nb1; 2.9 and 0.48 eV for Nb2. The double counting is fixed at the bands' own d counts, which holds the shells near those, in place of the density's feedback.", "The paramagnet is an insulator, with a gap of 1.8 eV, where the bands have a gap of 1.8 eV. In their nearest 0.5 eV, the main bodies of states are 2% Nb1 d and 3% Nb2 d on the filled side and 32% Nb1 d and 24% Nb2 d on the empty one.", "Nb1's d shell holds 3.66 electrons with its share of the bonds (3.69 in the bands), and that number fluctuates by ±1.15. Electrons in each orbital: 0.64; 0.65; 0.77; 0.80; 0.80.", "Nb1's moment is 1.63 μB at any instant, as a root mean square along one axis, and 0.00 μB of that lasts rather than being screened. Its d states peak at about −2.6, +1.2 and +3.0 eV from the middle of the gap.", "Nb2's d shell holds 3.63 electrons with its share of the bonds (3.66 in the bands), and that number fluctuates by ±1.14. Electrons in each orbital, lowest level first: 0.62; 0.68; 0.70; 0.80; 0.82.", "Nb2's moment is 1.64 μB at any instant, as a root mean square along one axis, and 0.00 μB of that lasts rather than being screened. Its d states peak at about −2.5 and +1.4 eV from the middle of the gap. Peaks that lie over 1 eV away are rough, and may merge. A broad band may give none, though it holds many states. The gap is found from a self-energy that is continued from imaginary frequencies, so gaps that differ by under about 0.4 eV may differ only by noise."]}, "run_times": {"this_calculation": ["Quantum ESPRESSO, DFPT@PBEsol linear-response Hubbard U with its ground state (34 atoms, 2 perturbed atoms, coarse k- and q-meshes): 57 min on 16 vCPUs (AMD EPYC)."]}}